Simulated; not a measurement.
{"formula": "TlGeVBr6", "space_group": "P312", "property": "effective masses", "method": {"name": "r²SCAN+U+rVV10 without spin–orbit coupling or phonons, as the bare bands' conductivity masses, averaged over each edge's carriers at 300 K", "program": "The DFT code and BoltzTraP2 26.3.1"}, "notes": ["A carrier's mass is the harmonic mean over directions.", "The distance to the next band is the least at one k-point, among the states within 0.1 eV of the edge.", "A density-of-states mass is that of one band with both spins which would hold as many carriers.", "Spin–orbit coupling on its heavy atoms can change the masses markedly.", "The moments are held in their order, which a real crystal may have lost at 300 K. Another order, even of nearly the same energy, can halve or double a heavy mass.", "These masses can depend strongly on the U, and with the same U two codes differed by a quarter in one of our tests. Real carriers in such a crystal may hop as small polarons, which are left out.", "Coordinates of k are in the reciprocal axes of the conventional cell.", "The remaining notes are on the crystal's structure and ground state.", "In our tests on five chlorides and bromides, the gap in r²SCAN with a U was up to 1.5 eV too narrow.", "r²SCAN+U+rVV10 can choose the wrong magnetic order, or give one to a crystal that really has none."], "caution": "Some of these results are doubtful; see the notes after them.", "values": {"electron_mass_mₑ": 3.1, "electron_masses_by_direction_mₑ": {"in the ab plane": 2.8, "along c": 4.2}, "electron_density_of_states_mass_mₑ": 3.2, "effective_density_of_conduction_states_at_300_K_per_cm3": 1.5e+20, "conduction_bottom_at": "near k = (0.64, −0.32, 0.08)", "distance_to_the_next_conduction_band_of_its_spin_eV": 1.36, "distance_to_the_conduction_bottom_of_the_other_spin_eV": 1.6, "hole_mass_mₑ": 2.4, "hole_masses_by_direction_mₑ": {"in the ab plane": 2.6, "along c": 2.0}, "hole_density_of_states_mass_mₑ": 2.5, "effective_density_of_valence_states_at_300_K_per_cm3": 9.8e+19, "valence_top_at": "near k = (0.34, 0.31, 0.17)", "distance_to_the_next_valence_band_of_its_spin_eV": 0.43, "distance_to_the_valence_top_of_the_other_spin_eV": 0.22}, "structure": {"cell": {"a": 6.924, "c": 6.97}, "sites": [["Tl", "1a", 0, 0, 0], ["Ge", "1d", "1/3", "2/3", 0.5], ["V", "1f", "2/3", "1/3", 0.5], ["Br", "6l", 0.3783, 0.0226, 0.7146]], "relaxed_in": "r²SCAN+U+rVV10 (U = 1 eV on V)", "starting_structure": "a calculated one from the Alexandria database"}, "ground_state": {"method": "r²SCAN+U+rVV10", "program": "dft", "energy_above_hull_meV_per_atom": 74, "magnetic_order": "ferromagnetic", "kind_of_order_is_decided_in_this_method": false}, "notes_on_the_results": {"notes": ["The gap of these bands, 0.50 eV, is well under HSE06's, 1.53, but HSE06 can overstate the gaps of such compounds, so either may be the nearer.", "The real crystal may be a metal, without these band edges.", "The remaining notes are on the crystal's structure and ground state.", "The magnetic order is undecided, since the lowest states are too close to rank with confidence.", "The gap depends on the order: in r²SCAN+U+rVV10 and on the same k-points, another state, with opposed spins and no net moment, has a gap that is 0.12 eV wider."], "on_the_method": {"known_error": "We have no test on magnets or on bands as narrow as its electrons', whose masses depend strongly on the functional and the U, and whose real carriers often hop as small polarons."}}, "run_times": {"this_property": ["r²SCAN+U+rVV10 single point with band energies, 5 runs (9 atoms, 150 k-points, spin-polarised): from 16 s (bands at 34 k-points) to 44 s (bands at 320 k-points) on 16 vCPUs, summing to 2.4 min.", "r²SCAN+U+rVV10 single point with band energies (9 atoms, 150 k-points, bands at 2 k-points, spin-polarised): 20 s on 4 vCPUs (Intel Xeon).", "BoltzTraP2, band interpolation and Boltzmann transport (9 atoms, 3 bands, 198 irreducible k-points): 3 s on 4 vCPUs (AMD EPYC).", "Together these used 40 vCPU-minutes."]}}